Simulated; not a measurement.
{"formula": "Sc5MgZr4", "space_group": "P4/mmm", "property": "plasma frequency and Fermi velocity", "method": {"name": "r²SCAN", "program": "The DFT code and BoltzTraP2 26.3.1", "known_error": "In our tests on 28 metals, its plasma frequencies missed the measured ones by 13% in the median and were mostly too high, most of all in the magnets Fe and FeSn, at 1.7 and 2.6 times the measured."}, "notes": ["BoltzTraP2 interpolated the bands from 2163 irreducible k-points. The sums over the Fermi surface are at 300 K, without spin–orbit coupling. The plasma frequency is Drude's, unscreened. All electrons are taken to have one mean free path λ, which isn't calculated. Correlations that make electrons heavier are left out.", "These are the figures of the magnetic order that is given, and can change much with that order."], "caution": "The crystal's structure or ground state is in some doubt; see the notes after the results.", "structure": {"cell": {"a": 3.232, "c": 22.781}, "sites": [["Sc", "1a", 0, 0, 0], ["Sc", "2g", 0, 0, 0.1997], ["Sc", "2g", 0, 0, 0.3986], ["Mg", "1d", 0.5, 0.5, 0.5], ["Zr", "2h", 0.5, 0.5, 0.1007], ["Zr", "2h", 0.5, 0.5, 0.3036]], "relaxed_in": "r²SCAN", "starting_structure": "a calculated one from the Alexandria database"}, "values": {"plasma_frequency_eV": 2.76, "rms_fermi_velocity_1e5_m_per_s": 2.53, "resistivity_times_mean_free_path_1e-16_ohm_m2": 18.7, "lowest_plasma_frequency_eV": 1.25, "highest_plasma_frequency_eV": 3.26, "resistivity_times_mean_free_path_along_best_axis_1e-16_ohm_m2": 13.5, "resistivity_times_mean_free_path_along_worst_axis_1e-16_ohm_m2": 79.1}, "ground_state": {"method": "r²SCAN", "program": "dft", "energy_above_hull_meV_per_atom": 41, "magnetic_order": "antiferromagnetic", "kind_of_order_is_decided_in_this_method": false}, "notes_on_the_results": {"notes": ["The plasma frequency is 3.26 eV in the ab plane and 1.25 along c, with a root mean square of 2.76. On their own k-mesh, these sums have 1.08 states per eV and atom at the Fermi level.", "The resistivity times λ is 13.5 × 10⁻¹⁶ Ω m² in the ab plane and 79.1 along c, with a harmonic mean of 18.7.", "The remaining notes are on the crystal's structure and ground state.", "The magnetic order is undecided, since the lowest states are too close to rank with confidence. DFT often gives a metal weak moments that the real one lacks, so this one's may not be real."]}, "run_times": {"this_property": ["r²SCAN single point with band energies, 16 runs (20 atoms, 242 k-points, spin-polarised): from 86 s (bands at 36 k-points) to 4.1 min (bands at 320 k-points) on 16 vCPUs (AMD EPYC), summing to 51 min.", "BoltzTraP2, band interpolation and Boltzmann transport, 6 runs (20 atoms): from 5 s (50 bands, 36 irreducible k-points) to 45 s (52 bands, 2,163 irreducible k-points) on 4 vCPUs (AMD EPYC), summing to 96 s.", "Together these used 14 vCPU-hours."]}}